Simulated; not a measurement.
{"formula": "C8H8N2O4S2", "space_group": "P2_1/c", "property": "Bader charges", "method": {"name": "r²SCAN+rVV10, with Bader's analysis of the density", "program": "our DFT code", "known_error": "In our tests on over 100 crystals, our DFT code's and VASP's mean charges of an element differed by 0.01 e in the median, and by about 0.3 e at most, in perchlorates, where our DFT code's match a calculation with all the electrons."}, "notes": ["Sites are numbered by element in the order of the structure's list, and are given only where an element's atoms differ by 0.05 e or more.", "A Bader charge is not an oxidation state: in a salt it's usually smaller, and in an alloy it also counts how the atoms share the space.", "Our own script averages the atoms' charges, and gives any maximum of the density on a bond between two like atoms of a non-metal or metalloid to those atoms.", "The remaining notes are on the crystal's structure and ground state.", "In a crystal of molecules, the gap in r²SCAN+rVV10 was typically 35 to 45% narrower than by G₀W₀ in our tests."], "caution": "The crystal's structure or ground state is in some doubt; see the notes after the results.", "values": {"mean_charges_e": {"C": 0.74, "H": 0.11, "O": -1.16, "N": -1.31, "S": 0.2}, "charges_of_unlike_sites_e": {"C1": 0.36, "C2": 0.71, "C3": 1.53, "C4": 0.38, "H1": 0.1, "H2": 0.08, "H3": 0.13, "H4": 0.14, "O1": -1.11, "O2": -1.22}, "mean_basin_volumes_Å3": {"C": 7.2, "H": 5.9, "O": 16.0, "N": 10.6, "S": 31.1}}, "structure": {"cell": {"a": 6.976, "b": 12.026, "c": 6.218, "beta": 104.82}, "sites": [["C", "4e", 0.0096, 0.0633, 0.0052], ["C", "4e", 0.0661, 0.1336, 0.6466], ["C", "4e", 0.3358, 0.1105, 0.9401], ["C", "4e", 0.4039, 0.1499, 0.7435], ["H", "4e", 0.0806, 0.0902, 0.1743], ["H", "4e", 0.1346, 0.6034, 0.5505], ["H", "4e", 0.4834, 0.2288, 0.775], ["H", "4e", 0.4949, 0.0874, 0.6888], ["O", "4e", 0.2224, 0.1655, 0.572], ["O", "4e", 0.4317, 0.0918, 0.1282], ["N", "4e", 0.1324, 0.1006, 0.864], ["S", "4e", 0.1622, 0.6362, 1.007]], "relaxed_in": "r²SCAN+rVV10", "starting_structure": "a measured one from the Crystallography Open Database"}, "ground_state": {"method": "r²SCAN+rVV10", "program": "our DFT code", "energy_above_hull_meV_per_atom": 242, "magnetic_order": "none"}, "notes_on_the_results": {"notes": ["The remaining notes are on the crystal's structure and ground state.", "The crystal's relaxation moved far from the starting structure.", "Its cell's c ends 12% shorter than in the measured structure from which it began. The calculation leaves out thermal and zero-point expansion."]}, "run_times": {"this_property": ["Our DFT code, r²SCAN+rVV10 single point with Bader charges (48 atoms, 90 k-points): 21 s on 16 vCPUs (AMD EPYC)."]}}